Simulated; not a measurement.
{"formula": "Ba4CaZr5O15", "space_group": "Cmmm", "property": "spin–orbit splittings at the band edges", "method": {"name": "r²SCAN with spin–orbit coupling", "program": "dft", "known_error": "In our tests on 11 semiconductors with no atom heavier than tellurium, r²SCAN's split-off energies were typically 5% under the measured ones (in Carrier and Wei, arXiv:cond-mat/0403409), while its gaps are usually too narrow, and its spin splittings have had only one test against measurement (Sakano et al., arXiv:1205.3005)."}, "notes": ["The bands, and so the gap, were made self-consistent with spin–orbit coupling, with no atom moved.", "The crystal has an inversion, which with time reversal keeps every level twofold, so no band's spins are split.", "Coordinates of k are in the reciprocal axes of the conventional cell.", "The remaining notes are on the crystal's structure and ground state.", "The gap in r²SCAN is typically 20 to 30% too narrow, by our tests."], "caution": "The crystal's structure or ground state is in some doubt; see the notes after the results.", "structure": {"cell": {"a": 5.928, "b": 29.563, "c": 4.187}, "sites": [["Ba", "4i", 0, 0.1998, 0], ["Ba", "4i", 0, 0.4012, 0], ["Ca", "2a", 0, 0, 0], ["Zr", "2c", 0.5, 0, 0.5], ["Zr", "4j", 0, 0.0982, 0.5], ["Zr", "4j", 0, 0.3005, 0.5], ["O", "2b", 0.5, 0, 0], ["O", "4f", 0.25, 0.25, 0.5], ["O", "4i", 0, 0.0955, 0], ["O", "4i", 0, 0.3002, 0], ["O", "8q", 0.247, 0.0487, 0.5], ["O", "8q", 0.2493, 0.1493, 0.5]], "relaxed_in": "r²SCAN", "starting_structure": "a calculated one from the Alexandria database"}, "values": {"r²SCAN_gap_without_the_coupling_eV": 3.73, "r²SCAN_gap_with_the_coupling_eV": 3.71, "valence_top_at": "zone-boundary point k = (0, 1, 0.5)", "conduction_bottom_at": "Γ", "valence_spin_splitting_meV": 0, "valence_spin_splitting_coefficient_α_eV_Å": 0, "conduction_split_off_energy_eV": 0.08, "conduction_spin_splitting_meV": 0, "conduction_spin_splitting_coefficient_α_eV_Å": 0}, "ground_state": {"method": "r²SCAN", "program": "dft", "energy_above_hull_meV_per_atom": 41, "magnetic_order": "none"}, "notes_on_the_results": {"notes": ["Without the coupling, the conduction edge at Γ has three levels within 6.0 meV. With it, the second pair of levels there lies 3.5 meV higher than the first, and the third 82 meV higher. That fits one threefold level which the crystal field has split, with a split-off energy of 80 meV, though the levels' orbitals weren't examined.", "Without the coupling, the valence edge isn't a threefold level that lies clear of the other bands, so it gets no split-off energy.", "The remaining notes are on the crystal's structure and ground state.", "Another structure of this formula, one from the Materials Project in space group I-42m, lies 12 meV per atom below the crystal."]}, "run_times": {"this_property": ["r²SCAN+SOC single point with band energies (25 atoms, 30 k-points, with a search for the band edges over many further k-points): 42 s on 16 vCPUs (Intel Xeon)."]}}